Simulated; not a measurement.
{"property": "adsorption energy", "adsorbate": "TaF5", "adsorbate_name": "tantalum pentafluoride", "adsorbate_formula": "F5Ta", "surface": "bare C54-TiSi₂(001)", "series": ["Adsorption of compounds of Ta on bare C54-TiSi₂(001), changing the ligands", "Adsorption of TaF5 on bare silicides and aluminides, changing the compound"], "definition": "The energy of the slab with one adsorbate, less those of the relaxed clean slab and the free adsorbate, so that a negative one means binding. It has no zero-point, thermal or spin–orbit term.", "method": "Plane-wave PAW DFT, with a dipole correction and Gaussian smearing of 0.2 eV, extrapolated to none. r²SCAN+rVV10 relaxed the slabs at a cutoff of 570 eV with a shifted 2×2 mesh, and their energies are single points with a Γ-centred 3×3 mesh. rev-vdW-DF2, vdW-DF2 and optB88-vdW each relaxed the lowest structure and its references again, with no search of its own (so a looser form may be lower in it) and with the slab scaled to its own lattice, at 510 eV (570 for vdW-DF2 and optB88-vdW). The free adsorbate is in a box, at Γ with 0.01 eV of smearing. The DFT code's cutoffs are the middle of a smooth edge, and its single points have its search for lower electronic states. The slab's runs have no spin.", "slab": "The slab was cut from the bulk crystal, with 4 atomic layers. The lowest 2 are held at the bulk's places. Its cell has 32 Ti and 64 Si, and one adsorbate on one side, which is 0.64 per nm².", "search": "The learned potential PET-MAD with D3 and another learned potential proposed poses from 208 starts and 48 further moves. DFT took a few steps in 16 trials, and went on to relax 8. The search was for the whole molecule, and didn't look for its reactions, whose products may lie much lower. Whichever whole structure was lowest was relaxed further, with a tolerance of 0.005 eV/Å, and 1 that then reacted was dropped, with any similar ones. Starts were put in contact, so a barrier may lie between the gas and a structure here.", "known_errors": "This sort of face wasn't checked against measurements. On others r²SCAN+rVV10 mostly bound small adsorbates too strongly, with mean errors of 23% for atoms, radicals and CO on bare metals, 31% for other molecules there and 41% on bare conducting compounds. Against the RPA on its own structures, on Cu, Ru, Mo and TiN, r²SCAN+rVV10 bound molecules more strongly by 0.42 eV on average (44%, in 38 cases), and atoms and radicals by 0.45 eV (12%, in 17). rev-vdW-DF2 did so by 21% and 13%. In 70 random cases, two searches that were at least as thorough as this one differed by over 0.05 eV in five (by up to 1.2 eV, or about 50%), and in a sixth only one of them found a minimum with the molecule whole. So a lower structure is missed in a few per cent or more. In 25 cases, 1.3 to 2 times the area moved the energy by 0.02 eV on average (1%), and 0.19 at most. On ten metallic faces two more held layers moved CO's and O's energies by 0.06 eV on average (2%), and by 0.13 at most.", "notes": ["This four-layer slab takes a slight (2×1) distortion, which is calculated and not a measured one.", "The energies count from a single molecule, but its vapour can be largely dimers or larger clusters, from which it would bind less strongly.", "The energies here count from a higher, metastable form."], "adsorption_energy_eV": {"r²SCAN+rVV10": -2.6, "rev-vdW-DF2": null, "vdW-DF2": null, "optB88-vdW": -2.5}, "why_null": {"rev-vdW-DF2": "It didn't keep this form in that functional. It is split into F4Ta (bonded to the surface's Si and Ti) and F (bonded to the surface's Ti). Within the adsorbate 1 Ta–F bond opened.", "vdW-DF2": "The slab doesn't keep its form in that functional, where atoms of the clean one moved by up to 1.0 Å."}, "agreement": "The 2 functionals agree on the sign. They span 0.10 eV, or 4% of r²SCAN+rVV10's value.", "lower_product_from_another_start": {"about": "So in r²SCAN+rVV10 the whole adsorbate is at best metastable. The barrier to this wasn't calculated and may be high, and other products may lie lower.", "binding": "It is split into F4Ta (bonded to the surface's Si and Ti) and F (bonded to the surface's Ti). Within the adsorbate 1 Ta–F bond opened.", "energy_from_the_same_zero_eV": {"r²SCAN+rVV10": -3.71, "rev-vdW-DF2": -3.41, "vdW-DF2": null, "optB88-vdW": -3.53}, "why_null": {"vdW-DF2": "The slab doesn't keep its form in that functional, where atoms of the clean one moved by up to 1.0 Å."}}, "log10_of_the_desorption_rate_per_s": {"about": "Only an estimate, which takes the binding energy for the barrier. Its prefactor of 1e16 per second is assumed, and could be off by two or three powers of ten. Each 0.1 eV of error in the energy is about another, and r²SCAN+rVV10 mostly binds too strongly, so the true rate is probably higher, and may lie outside the range. A reaction may come first.", "150 °C": {"r²SCAN+rVV10": -15, "range_over_the_functionals": [-15, -14]}, "300 °C": {"r²SCAN+rVV10": -7, "range_over_the_functionals": [-7, -6]}}, "in_r²SCAN+rVV10": {"geometry": {"about": "A bond here is a distance within 0.4 Å of the sum of two covalent radii, or 0.3 Å with H.", "binding": "2 of its F are each bonded to 1 Ti of the surface; its Ta is bonded to 2 Si of the surface.", "bonds_to_the_surface": {"adsorbate F (which had bonds to 1 Ta) to surface Ti": {"ang": [1.97, 2.0], "bond_index_ICOBI": [0.38, 0.34]}, "adsorbate Ta (which had bonds to 5 F) to surface Si": {"ang": [2.75, 2.83], "bond_index_ICOBI": [0.51, 0.42]}}, "height_of_its_lowest_F_over_the_outermost_Si_and_Ti_ang": 2.03, "its_most_changed_bonds_free_and_adsorbed_ang": {"Ta–F": [[1.842, 2.045], [1.877, 2.074], [1.842, 1.91], [1.842, 1.899]]}, "largest_move_in_the_slab_but_for_H_ang": {"Si": 0.28}, "shortest_distance_to_its_periodic_images_ang": 8.98}, "parts_of_the_energy_eV": {"straining_the_slab": 0.24, "straining_the_adsorbate": 2.7, "joining_the_two_in_those_shapes": -5.54}, "rVV10's_term_within_the_whole_eV": -0.38, "bader_charges_e": {"net_on_the_adsorbate's_atoms": -0.73, "at_its_closest_bonds_before_and_after": {"adsorbate F (which had bonds to 1 Ta)": [-0.66, -0.74], "surface Ti": [1.23, 1.41], "adsorbate Ta (which had bonds to 5 F)": [3.2, 2.77], "surface Si": [-0.58, -0.64]}}, "dipole_of_the_free_adsorbate_debye": 0.01, "work_function_clean_and_covered_eV": [3.84, 4.73], "d_band_centre_of_the_clean_site_from_the_fermi_level_eV": {"Ti": 0.96}, "vibrations": {"about": "Harmonic and unscaled. The slab is fixed but for atoms bonded to the adsorbate (unless 6.5 or more times as heavy as their partner), so some modes are partly the slab's. The zero-point change is with all of it fixed. The adsorbed list has only modes with over 12% of their kinetic energy on the adsorbate, so it may lack the Si–Ta stretching against the surface, in which mostly the slab's lighter atom moves. Modes against the surface are rough, and those under 100 cm⁻¹ aren't listed.", "free_per_cm": [738, 713, 711, 660, 649, 280, 279, 237, 204, 203, 104, 102], "adsorbed_per_cm": [645, 597, 580, 488, 461, 408, 379, 339, 306, 276, 265, 254, 236, 231, 215, 209, 193, 190, 158, 122, 110], "change_of_zero_point_energy_on_adsorption_eV": 0.01}, "other_relaxed_structures": [{"binding": "2 of its F are each bonded to 1 Ti of the surface; its Ta is bonded to 1 Si of the surface.", "closest_bonds": ["adsorbate F (which had bonds to 1 Ta) to surface Ti, 1.98 Å", "adsorbate F (which had bonds to 1 Ta) to surface Ti, 1.98 Å"], "energy_from_the_same_zero_eV": -2.39}], "structure": {"about": "In Å, from the slab's nearest atom, with z along the outward normal.", "cell_ang": [[12.547, 0.0, 0.0], [-1.763, 12.492, 0.0], [0.0, 0.0, 27.0]], "adsorbate": ["Ta -0.39 -2.36 2.32", "F -0.99 -4.29 1.95", "F -0.05 -0.35 1.94", "F -2.07 -1.57 2.78", "F -0.51 -3.14 4.02", "F 1.41 -2.10 2.85"], "nearest_atoms_of_the_slab": ["Ti 0.00 0.00 0.00", "Ti -0.92 -4.65 -0.01", "Si 1.03 -2.70 -0.01", "Si -1.85 -2.09 -0.09", "Si -3.72 -3.95 -0.13", "Si 2.78 -0.71 -0.13", "Si -0.83 2.46 -0.13", "Si -0.10 -7.12 -0.13", "Si -2.87 0.58 -0.14", "Si 1.92 -5.15 -0.11", "Si -2.65 -6.94 -0.14", "Si 1.72 2.31 -0.13", "Ti -4.62 -1.52 -0.14", "Ti 3.71 -3.12 -0.12"]}}, "as_the_other_functionals_relaxed_it": {"optB88-vdW": {"lattice_longer_by_percent": 1.0, "binding": "Its Ta is bonded to 2 Si of the surface; 2 of its F are each bonded to 1 Ti of the surface.", "bond_from_its_Ta_to_Si_ang": 2.63}}, "orbital_levels_from_the_vacuum_eV": {"about": "An empty level within 1.2 eV of the vacuum is left out.", "r²SCAN+rVV10": {"free_adsorbate": {"highest_filled": -10.66, "lowest_empty": -3.19}}}, "runs_below": "They are those on the slab with its adsorbate, and any that ran out of memory. The references' had like inputs, and are left out with their warnings. The first steps were stopped after six on purpose, which the DFT code can call a failure.", "run_times": ["relaxations with a learned potential, and not DFT (102 atoms): 27 s on one shared H100.", "search for poses with the learned potential PET-MAD-S 1.6.0 and D3 (102 atoms): 1,162 s on 16 vCPUs (AMD EPYC).", "r²SCAN+rVV10 first steps from several poses in the DFT code, 5 runs (102 atoms): 330 to 1,306 s each on 8 vCPUs (AMD EPYC, AMD EPYC 9755, Intel Xeon).", "r²SCAN+rVV10 relaxation, 8 runs (102 atoms): 296 to 1,697 s each on 8 vCPUs (AMD EPYC 9755, Intel Xeon).", "r²SCAN+rVV10 forces at displaced structures, for vibrations, in the DFT code, 2 runs (102 atoms): 6,932 to 15,120 s each on 8 vCPUs (AMD EPYC 9755, Intel Xeon).", "r²SCAN+rVV10 single point, 5 runs (102 atoms): 191 to 852 s each on 16 vCPUs (AMD EPYC, AMD EPYC 9755).", "rev-vdW-DF2 relaxation, 2 runs (102 atoms): 203 to 1,039 s each on 8 vCPUs (AMD EPYC 9755, Intel Xeon).", "rev-vdW-DF2 single point, 2 runs (102 atoms): 55 to 149 s each on 16 vCPUs (AMD EPYC, AMD EPYC 9755).", "vdW-DF2 relaxation, 2 runs (102 atoms): 469 to 1,473 s each on 8 vCPUs (AMD EPYC, AMD EPYC 9755).", "vdW-DF2 single point, 2 runs (102 atoms): 96 to 195 s each on 16 vCPUs (AMD EPYC, AMD EPYC 9755).", "optB88-vdW relaxation, 2 runs (102 atoms): 293 to 954 s each on 8 vCPUs (AMD EPYC 9755, Intel Xeon).", "optB88-vdW single point, 2 runs (102 atoms): 86 to 173 s each on 16 vCPUs (AMD EPYC, AMD EPYC 9755)."]}